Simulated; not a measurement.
{"material": "amorphous Sn₃₄Zn₂₉Hf₂₃Ga₁₄ oxide", "family": "amorphous oxide semiconductors", "design": {"base": "Sn", "second": "Zn", "second_percent": 29, "third": "Ga", "third_percent": 14, "fourth": "Hf", "fourth_percent": 23}, "nominal_atomic_percent": {"Ga": 5.3, "Hf": 8.71, "O": 62.12, "Sn": 12.88, "Zn": 10.98}, "method": "One cell of this glass, which learned potentials quenched from the melt and DFT then relaxed. One cell's values scatter about the glass's. Springs kept the hot anions from pairing. So fast a quench leaves more disorder than a real glass has, and the composition may really crystallise or unmix. VASP then calculated the cells in r²SCAN+rVV10 at one k-point, without spin. A cell counts as relaxed if no force is over 0.15 eV/Å. A learned potential proposes how the ions follow a strain or a field, and directions in which it slides are pinned. That can leave one cell's modulus a fifth too high. The moduli are Voigt's averages, an upper bound. Neighbours are counted within 1.32 times the cation's usual distance to its three nearest anions, and their means are over the cations. The mean bond length averages each kind of bond's median. The formation energy is from the elements' crystals and molecules, whose runs had their own cutoff and k-meshes, with no correction. The electrons' responses are plain r²SCAN's. ε∞ is from our DFT code, by perturbation theory on a 3×3×3 mesh, with the cells as VASP had relaxed them. The ions' part of κ is VASP's, with Born charges from a finite field at one k-point. The spectrum is VASP's, of independent electrons on a 3×3×3 mesh, with the empty bands raised by HSE06's shift. Tauc's line is fitted where α is 30,000 to 200,000 per cm, and no gap is given where it ends well below the cells' lowest transitions. The index is at 633 nm, from our DFT code's ε∞, with that spectrum's dispersion.", "check_against_measurements": {"summary": "Against measurements on dense films and bulk glasses of oxides and oxynitrides, this method's mean error, and its root-mean-square error in a change, were: density 1% low and 5% (45 cases); Young's modulus 18% low and 21% (29 cases); index 1% high and 3% (34 cases); dielectric constant κ 3% low and 37% (76 cases); Tauc gap 13% low and 23% (31 cases, and 1 with no value). Over amorphous materials of all sorts, they were 1% high and 2% for 50 bond lengths, and 1% high and 13% for 53 coordination numbers. No formation energy or thermal conductivity was compared. Those cases had ε∞ from VASP's finite field at one k-point, so the index and κ with our DFT code's ε∞ haven't been compared with measurements.", "properties": {"density": {"bar": "met", "least_change_taken_as_resolved": "12%"}, "Young's modulus": {"bar": "missed, with an error in a change of 21% (23% among films), against a bar of 11% and 64% for predicting no change", "least_change_taken_as_resolved": "26%"}, "refractive index": {"bar": "missed, with an error in a change of 4.1% among films, against a bar of 3.5% and 19% for predicting no change", "least_change_taken_as_resolved": "7%"}, "dielectric constant κ": {"bar": "missed, with an error in a change of 37% (45% among films), against a bar of 15% and 90% for predicting no change", "least_change_taken_as_resolved": "57%"}, "mean bond length": {"bar": "missed, with an error in a change of 2.7% among films, against a bar of 2% and 22% for predicting no change", "least_change_taken_as_resolved": "4%"}, "mean coordination number": {"bar": "missed, with an error in a change of 13% (15% among films), against a bar of 10% and 69% for predicting no change", "least_change_taken_as_resolved": "17%"}}}, "atoms_in_the_cell": {"Ga": 4, "Hf": 9, "O": 61, "Sn": 13, "Zn": 11}, "density_g_per_cm3": 6.872, "youngs_modulus_gpa": 101.855, "mean_coordination": 5.297, "mean_bond_length_angstrom": 2.042, "formation_energy_ev_per_atom": -2.251, "static_dielectric_constant": 16.072, "refractive_index": 2.062, "bulk_modulus_gpa": 99.363, "shear_modulus_gpa": 38.316, "electronic_dielectric_constant": 4.1, "hse06_gap_between_levels_at_gamma_ev": 3.168, "failures": [], "structure_from_the_learned_potential": {"cubic_cell_side_angstrom": 10.757, "positions_angstrom": {"Ga": [[4.191, 2.494, 8.747], [5.894, 2.712, 2.033], [3.238, 4.279, 1.316], [10.673, 3.572, 8.367]], "Hf": [[6.345, 5.808, 1.834], [1.822, 0.351, 7.117], [5.185, 5.493, 7.197], [6.864, 4.116, 4.56], [7.248, 8.821, 8.156], [8.488, 3.73, 0.055], [1.203, 9.079, 9.894], [10.002, 2.154, 5.629], [1.661, 1.553, 3.224]], "O": [[7.14, 1.486, 1.365], [3.557, 1.66, 7.124], [6.453, 1.783, 6.379], [8.522, 3.291, 5.073], [0.778, 0.728, 5.492], [9.856, 5.052, 0.85], [5.105, 0.224, 4.729], [7.804, 7.295, 2.309], [9.047, 1.786, 7.443], [3.267, 9.57, 6.651], [4.574, 3.053, 0.901], [10.56, 7.938, 0.016], [4.487, 5.954, 9.108], [5.411, 10.378, 1.23], [4.89, 4.234, 5.477], [3.041, 5.058, 7.178], [0.232, 3.693, 6.518], [8.792, 4.294, 8.694], [6.45, 6.017, 4.043], [8.004, 10.303, 9.447], [0.967, 1.776, 8.194], [9.372, 2.632, 1.663], [2.31, 5.578, 0.342], [2.49, 10.418, 3.501], [6.503, 6.988, 7.763], [0.143, 2.71, 3.89], [1.002, 7.843, 5.893], [8.478, 9.751, 6.638], [5.942, 9.636, 6.777], [8.214, 9.805, 1.698], [10.655, 7.986, 3.067], [0.057, 0.379, 2.518], [2.817, 2.558, 4.581], [2.548, 10.639, 9.224], [0.481, 9.682, 7.898], [1.689, 3.379, 1.966], [5.601, 7.552, 1.023], [7.535, 2.218, 9.686], [0.129, 0.061, 10.367], [1.94, 5.5, 4.375], [2.21, 7.555, 8.856], [6.844, 9.002, 4.327], [5.644, 9.156, 9.428], [9.797, 5.349, 3.632], [7.064, 5.101, 0.117], [4.515, 8.725, 3.147], [7.196, 4.03, 2.458], [10.424, 2.732, 10.05], [9.299, 7.059, 5.603], [5.786, 2.485, 3.834], [2.193, 8.975, 0.948], [5.484, 3.659, 8.199], [4.246, 7.12, 5.771], [2.51, 1.064, 1.255], [8.61, 0.739, 4.358], [5.065, 0.991, 9.281], [0.587, 5.24, 8.874], [7.134, 4.752, 6.637], [9.02, 7.683, 8.275], [2.754, 3.181, 9.663], [4.411, 5.266, 2.434]], "Sn": [[1.486, 1.579, 10.232], [7.401, 2.981, 7.764], [4.65, 9.05, 5.184], [4.569, 2.114, 5.415], [10.077, 8.521, 6.799], [8.896, 0.83, 2.37], [0.285, 6.616, 4.453], [2.553, 5.421, 9.112], [6.561, 0.487, 10.433], [7.112, 0.026, 5.468], [6.45, 8.906, 2.278], [3.538, 10.093, 1.824], [10.589, 4.047, 2.429]], "Zn": [[4.335, 10.15, 8.353], [9.536, 0.827, 9.137], [3.922, 5.745, 4.239], [0.943, 9.431, 2.625], [5.053, 7.451, 10.005], [9.402, 8.059, 1.511], [2.615, 7.625, 6.956], [7.906, 7.224, 4.337], [0.32, 6.109, 10.632], [1.99, 4.086, 5.768], [8.344, 5.959, 7.697]]}}, "structure_relaxed_by_dft": {"cubic_cell_side_angstrom": 10.738, "positions_angstrom": {"Ga": [[4.187, 2.497, 8.757], [5.882, 2.704, 2.011], [3.224, 4.255, 1.281], [10.648, 3.561, 8.346]], "Hf": [[6.328, 5.801, 1.801], [1.825, 0.356, 7.109], [5.167, 5.496, 7.184], [6.853, 4.116, 4.54], [7.25, 8.809, 8.145], [8.45, 3.693, 0.081], [1.207, 9.065, 9.887], [9.987, 2.152, 5.608], [1.665, 1.541, 3.216]], "O": [[7.163, 1.514, 1.328], [3.541, 1.664, 7.116], [6.443, 1.78, 6.371], [8.507, 3.279, 5.044], [0.78, 0.719, 5.481], [9.805, 5.045, 0.854], [5.1, 0.227, 4.716], [7.787, 7.276, 2.307], [9.026, 1.788, 7.419], [3.252, 9.553, 6.645], [4.572, 3.035, 0.851], [10.534, 7.939, 0.018], [4.466, 5.93, 9.093], [5.422, 10.382, 1.26], [4.878, 4.222, 5.466], [3.026, 5.074, 7.161], [0.234, 3.702, 6.489], [8.774, 4.278, 8.689], [6.411, 6.016, 4.027], [8.004, 10.283, 9.426], [0.951, 1.783, 8.189], [9.37, 2.622, 1.679], [2.27, 5.571, 0.35], [2.51, 10.395, 3.514], [6.47, 6.984, 7.777], [0.162, 2.713, 3.883], [1.009, 7.813, 5.886], [8.472, 9.732, 6.628], [5.933, 9.626, 6.778], [8.202, 9.788, 1.688], [10.645, 7.95, 3.068], [0.066, 0.362, 2.53], [2.82, 2.554, 4.565], [2.536, 10.633, 9.212], [0.477, 9.675, 7.892], [1.674, 3.341, 1.924], [5.585, 7.555, 1.021], [7.498, 2.208, 9.651], [0.128, 0.066, 10.366], [1.94, 5.488, 4.336], [2.205, 7.554, 8.839], [6.839, 8.998, 4.329], [5.656, 9.157, 9.429], [9.762, 5.335, 3.633], [7.04, 5.1, 0.084], [4.508, 8.692, 3.154], [7.197, 4.029, 2.429], [10.387, 2.734, 10.054], [9.283, 7.047, 5.602], [5.783, 2.479, 3.818], [2.195, 8.952, 0.956], [5.471, 3.658, 8.176], [4.253, 7.102, 5.762], [2.522, 1.051, 1.266], [8.602, 0.73, 4.348], [5.041, 0.98, 9.28], [0.57, 5.244, 8.841], [7.123, 4.757, 6.616], [9.017, 7.669, 8.276], [2.73, 3.194, 9.651], [4.406, 5.239, 2.4]], "Sn": [[1.47, 1.595, 10.238], [7.386, 2.985, 7.75], [4.641, 9.041, 5.184], [4.566, 2.112, 5.41], [10.07, 8.502, 6.793], [8.893, 0.818, 2.363], [0.278, 6.587, 4.457], [2.529, 5.43, 9.103], [6.549, 0.472, 10.409], [7.107, 0.032, 5.466], [6.445, 8.885, 2.289], [3.548, 10.061, 1.828], [10.577, 4.05, 2.424]], "Zn": [[4.324, 10.129, 8.343], [9.531, 0.821, 9.11], [3.927, 5.744, 4.21], [0.957, 9.398, 2.653], [5.062, 7.43, 9.971], [9.383, 8.039, 1.514], [2.624, 7.584, 6.935], [7.889, 7.209, 4.342], [0.265, 6.098, 10.589], [2.007, 4.074, 5.751], [8.323, 5.945, 7.718]]}}, "run_times": ["r²SCAN response to a field in our DFT code, 4 runs (98 to 103 atoms): 32 to 39 s each on one H100."]}